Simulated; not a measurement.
{"material": "amorphous SiO₂/largely crystalline HfO₂ with an oxide layer of 75% Zr and 25% Sr", "family": "dipole layers between amorphous silica and largely crystalline hafnia", "design": {"dopant": "Sr", "codopant": "Zr", "share": 75}, "added_cations_1e14_per_cm2": {"Sr": 1.81, "Zr": 5.44}, "method": "Learned potentials made this structure. NEP89 quenched the two films, and PET-MAD relaxed them, and then, with every mass set to 25 u, melted the middle of the stack at 5000 K, held it at 3200 K for 4.5 ps, cooled it to 1400 K in 9 ps and then to 100 K, and relaxed it. r²SCAN at 500 eV (PAW, Γ point, dipole correction) then relaxed it for up to 12 steps, towards 0.12 eV/Å. Atoms tagged 0 stayed where the potentials put them, and those tagged 2 moved as one body. The undoped stacks' and crystalline oxides' values were calculated beforehand in the DFT code, with the same PAW files. A threshold shift is the vacuum step of a blank, which is the same stack with a layer of HfO₂, less this stack's.", "check_against_measurements": "This method missed its check: for six elements, differences between mean shifts were 0.32 V off, where 0.25 was allowed and predicting no change gives 0.44. That supports a large change's direction, and not its size. The other quantities are unchecked. Measured with Sr alone, in other stacks: the most negative of five caps of unknown dose (Kirsch et al., Applied Physics Letters, 2008), whose shifts were 0.25 to 0.6 V in size (Sivasubramani et al., VLSI Symposium 2007). No measured shift was compared for Zr.", "limits": "There is no silicon channel, gate metal or fixed charge, and the layer was put at the interface by hand. The potentials have no explicit long-range electrostatics. PET-MAD's energies favour large dipoles more than r²SCAN's do, so it probably exaggerates differences between layers. The slab's free faces can set its gap. The melt's height is fixed by an assumed volume for each oxide, which the added thickness mostly repeats.", "note": "This is one small glass. Its step scatters from glass to glass by 0.6 to 1.2 V, depending on the layer, so only the mean of many is a prediction. A state's shares are as the DFT code divides it among the atoms, and another division would give other shares.", "zero_of_the_shifts": "The blank only adds HfO₂ to HfO₂, which should shift nothing, yet its vacuum step lies 0.26 ± 0.05 V from that of the stack with no layer, for an unknown cause. So the zero of these shifts is unsure by about that much, and those from the blank were mostly more negative than the measured ones.", "threshold_shift_of_all_cells_V": {"mean": -0.429, "standard_error": 0.064, "cells": 127, "mean_from_the_stack_with_no_layer": -0.161}, "r2SCAN": {"vacuum_step_hafnia_less_silica_eV": -1.175, "slab_gap_eV": 3.786, "highest_filled_state_shares": {"O": 0.95, "Si": 0.04, "Hf": 0.0, "Zr": 0.0, "Sr": 0.01}, "lowest_empty_state_shares": {"O": 0.37, "Si": 0.0, "Hf": 0.18, "Zr": 0.42, "Sr": 0.01}, "threshold_shift_V": -0.176, "largest_force_left_eV_per_angstrom": 0.113, "dopants": {"Sr": {"effective_coordination_number": 5.48, "oxygen_bond_angstrom": 2.508, "share_of_its_oxygens_on_Si": 0.67, "share_of_its_oxygens_on_Hf": 0.17}, "Zr": {"effective_coordination_number": 5.13, "oxygen_bond_angstrom": 2.065, "share_of_its_oxygens_on_Si": 0.36, "share_of_its_oxygens_on_Hf": 0.52}}, "Si_O_Si_bridges": 42, "oxygens_on_one_Si": 12, "O_O_bonds": 0}, "structure_from_the_learned_potentials": {"cell_angstrom": [10.5, 10.5, 29.0], "elements": "O O O O Si O O Si O Si O Si O O O O O Si Si O O Si Si Si O Si O O O Si O O O Si Si O O O Si O Si O O Si O Si O O Si O O O O O Si O O O O O O Si O Si Si O O O Si O O Si O O Hf O O O O O Hf O Hf Hf O O O Hf Hf O Hf Hf O O Hf Hf O O O O O O O O O Hf O O Hf Hf O O O O O O O Hf O O O Hf Hf Hf O Hf Hf O O O Hf O O O Hf O O O Hf O Hf O Hf O Zr O O Zr O O O Zr Zr O O O O Zr Sr O O O Zr O Sr O", "tags": "1110101011001110101010100111111101010000011100000000000110011100111100011122121222121121222221111111221212212122121121211121112222122112211121221111111111111111111111", "positions_angstrom": [[2.923, 5.678, 11.866], [7.916, 8.288, 9.919], [9.67, 2.278, 12.203], [5.884, 2.443, 5.69], [0.578, 1.88, 11.538], [0.564, 1.267, 5.605], [7.289, 1.564, 12.511], [8.22, 1.629, 8.49], [8.796, 5.951, 9.55], [3.102, 6.019, 10.338], [4.979, 0.571, 7.456], [3.121, 4.092, 7.873], [6.918, 8.99, 12.274], [0.66, 9.154, 10.117], [1.481, 8.382, 12.589], [8.508, 2.124, 5.451], [9.424, 9.094, 12.054], [9.2, 8.319, 6.068], [1.698, 8.362, 9.164], [8.0, 7.351, 5.462], [5.48, 0.865, 10.054], [5.835, 0.018, 8.709], [8.118, 8.227, 11.526], [1.862, 1.843, 8.968], [3.276, 1.653, 5.822], [4.395, 8.072, 9.072], [8.303, 1.941, 10.047], [3.348, 4.831, 9.296], [10.405, 5.217, 11.687], [1.706, 8.182, 14.226], [7.978, 4.115, 11.428], [1.838, 6.866, 9.761], [7.012, 6.582, 7.739], [8.906, 5.441, 11.125], [3.934, 6.487, 6.36], [3.156, 9.07, 9.317], [9.583, 1.3, 7.687], [5.411, 6.386, 5.666], [4.66, 1.943, 6.64], [0.157, 7.94, 5.418], [6.974, 6.236, 6.137], [0.838, 0.376, 12.162], [3.096, 1.798, 9.982], [8.192, 2.503, 11.559], [1.915, 0.639, 7.876], [9.534, 1.0, 6.084], [1.792, 3.168, 8.005], [2.84, 7.321, 5.501], [8.152, 7.243, 8.699], [7.395, 0.229, 8.302], [2.162, 9.77, 5.615], [4.149, 7.168, 7.802], [7.429, 4.682, 5.819], [3.195, 5.057, 6.585], [1.643, 8.293, 5.998], [6.831, 2.026, 17.114], [4.436, 7.046, 10.341], [9.048, 9.944, 5.816], [7.467, 2.858, 7.732], [8.235, 6.681, 11.986], [4.439, 2.442, 12.168], [4.146, 2.82, 13.742], [4.41, 3.12, 7.729], [1.981, 0.748, 6.23], [4.197, 1.218, 11.067], [0.558, 1.839, 9.935], [5.702, 8.934, 8.891], [1.597, 2.862, 12.279], [7.337, 3.072, 6.124], [9.196, 7.953, 7.67], [1.437, 8.235, 7.595], [0.505, 9.349, 11.72], [3.798, 8.525, 19.881], [4.825, 6.19, 15.816], [2.027, 0.507, 23.154], [0.275, 6.906, 23.578], [6.972, 3.204, 19.93], [2.031, 9.754, 21.57], [8.024, 5.535, 19.317], [5.528, 9.761, 21.566], [9.026, 0.509, 23.152], [5.528, 7.234, 21.767], [8.963, 1.697, 16.877], [5.527, 0.511, 23.15], [5.539, 3.275, 14.446], [10.289, 8.52, 19.711], [5.527, 1.984, 21.76], [5.604, 8.894, 19.107], [7.278, 8.348, 22.05], [7.278, 4.466, 23.523], [5.527, 5.761, 23.155], [0.279, 3.094, 22.052], [3.779, 4.465, 23.526], [0.784, 6.208, 19.282], [9.234, 8.866, 16.041], [8.97, 3.66, 19.514], [9.335, 3.872, 17.604], [7.485, 5.583, 15.943], [8.932, 1.628, 19.012], [3.767, 10.401, 11.807], [0.278, 4.464, 23.523], [9.028, 7.229, 21.757], [1.67, 10.01, 18.774], [7.281, 6.908, 23.577], [6.573, 0.255, 19.151], [7.278, 3.098, 22.049], [2.027, 7.227, 21.764], [0.449, 1.961, 16.852], [3.776, 8.346, 22.054], [9.3, 6.948, 18.796], [7.278, 9.716, 23.525], [0.276, 9.713, 23.52], [3.91, 3.088, 19.803], [2.028, 1.977, 21.762], [0.313, 4.348, 14.612], [5.83, 6.93, 18.459], [3.775, 6.907, 23.582], [5.58, 5.191, 19.484], [9.029, 1.98, 21.762], [3.073, 4.016, 14.122], [4.076, 1.165, 17.622], [1.995, 1.108, 17.814], [3.777, 3.097, 22.052], [2.119, 4.62, 19.386], [7.582, 8.394, 15.035], [1.962, 8.082, 19.106], [2.027, 5.757, 23.155], [5.527, 4.512, 21.568], [3.777, 1.657, 23.578], [3.779, 9.715, 23.527], [6.53, 3.756, 16.006], [7.276, 1.658, 23.575], [9.025, 9.757, 21.567], [3.694, 5.795, 19.652], [5.548, 2.07, 18.751], [9.028, 4.506, 21.566], [0.277, 1.655, 23.581], [7.439, 8.479, 19.982], [8.636, 10.141, 19.443], [3.587, 1.526, 14.578], [9.027, 5.76, 23.149], [9.947, 6.732, 16.821], [0.278, 8.343, 22.049], [2.03, 4.506, 21.57], [7.365, 10.436, 13.692], [5.619, 10.275, 14.404], [0.449, 3.354, 19.92], [1.459, 4.797, 12.969], [5.276, 9.091, 17.064], [8.043, 8.084, 17.6], [1.867, 6.558, 14.442], [4.082, 10.381, 15.736], [2.912, 5.89, 16.15], [3.158, 8.819, 14.607], [8.803, 0.318, 15.167], [0.396, 8.766, 14.934], [2.328, 4.444, 17.395], [9.477, 4.916, 15.913], [4.513, 8.44, 12.57], [2.138, 0.106, 16.195], [8.382, 3.153, 15.406], [2.471, 7.424, 17.334], [6.384, 7.356, 16.428], [5.531, 4.058, 17.839], [1.107, 1.649, 14.53], [9.378, 10.205, 17.561]]}, "structure_after_r2SCAN": {"cell_angstrom": [10.5, 10.5, 29.0], "elements": "O O O O Si O O Si O Si O Si O O O O O Si Si O O Si Si Si O Si O O O Si O O O Si Si O O O Si O Si O O Si O Si O O Si O O O O O Si O O O O O O Si O Si Si O O O Si O O Si O O Hf O O O O O Hf O Hf Hf O O O Hf Hf O Hf Hf O O Hf Hf O O O O O O O O O Hf O O Hf Hf O O O O O O O Hf O O O Hf Hf Hf O Hf Hf O O O Hf O O O Hf O O O Hf O Hf O Hf O Zr O O Zr O O O Zr Zr O O O O Zr Sr O O O Zr O Sr O", "tags": "1110101011001110101010100111111101010000011100000000000110011100111100011122121222121121222221111111221212212122121121211121112222122112211121221111111111111111111111", "positions_angstrom": [[2.892, 5.618, 11.841], [7.893, 8.288, 9.9], [9.636, 2.29, 12.19], [5.884, 2.443, 5.69], [0.537, 1.849, 11.527], [0.564, 1.267, 5.605], [7.231, 1.55, 12.468], [8.22, 1.629, 8.49], [8.772, 5.94, 9.534], [3.091, 6.01, 10.327], [4.979, 0.571, 7.456], [3.121, 4.092, 7.873], [6.824, 8.966, 12.212], [0.614, 9.136, 10.098], [1.396, 8.325, 12.554], [8.508, 2.124, 5.451], [9.355, 9.069, 12.031], [9.2, 8.319, 6.068], [1.68, 8.359, 9.164], [8.0, 7.351, 5.462], [5.47, 0.851, 10.058], [5.835, 0.018, 8.709], [8.051, 8.215, 11.506], [1.862, 1.843, 8.968], [3.276, 1.653, 5.822], [4.38, 8.074, 9.07], [8.31, 1.946, 10.04], [3.353, 4.829, 9.288], [10.333, 5.211, 11.644], [1.59, 8.058, 14.194], [7.916, 4.106, 11.42], [1.825, 6.861, 9.764], [7.012, 6.582, 7.739], [8.828, 5.431, 11.098], [3.934, 6.487, 6.36], [3.136, 9.063, 9.323], [9.583, 1.3, 7.687], [5.411, 6.386, 5.666], [4.66, 1.943, 6.64], [0.157, 7.94, 5.418], [6.974, 6.236, 6.137], [0.757, 0.344, 12.15], [3.108, 1.819, 9.948], [8.153, 2.494, 11.55], [1.915, 0.639, 7.876], [9.534, 1.0, 6.084], [1.792, 3.168, 8.005], [2.84, 7.321, 5.501], [8.152, 7.243, 8.699], [7.395, 0.229, 8.302], [2.162, 9.77, 5.615], [4.149, 7.168, 7.802], [7.429, 4.682, 5.819], [3.195, 5.057, 6.585], [1.643, 8.293, 5.998], [6.541, 1.973, 16.986], [4.416, 7.041, 10.337], [9.048, 9.944, 5.816], [7.467, 2.858, 7.732], [8.162, 6.666, 11.958], [4.362, 2.43, 12.129], [4.04, 2.766, 13.696], [4.41, 3.12, 7.729], [1.981, 0.748, 6.23], [4.166, 1.201, 11.04], [0.555, 1.824, 9.926], [5.685, 8.937, 8.891], [1.564, 2.829, 12.264], [7.337, 3.072, 6.124], [9.196, 7.953, 7.67], [1.437, 8.235, 7.595], [0.437, 9.318, 11.702], [3.477, 8.324, 19.728], [4.8, 5.767, 15.744], [1.666, 0.338, 22.992], [-0.086, 6.737, 23.416], [6.628, 3.028, 19.791], [1.67, 9.585, 21.407], [7.631, 5.378, 19.19], [5.167, 9.592, 21.404], [8.665, 0.339, 22.99], [5.167, 7.065, 21.605], [8.681, 1.537, 16.755], [5.166, 0.342, 22.988], [5.452, 3.195, 14.354], [9.925, 8.274, 19.583], [5.166, 1.815, 21.598], [5.241, 8.796, 18.952], [6.918, 8.179, 21.888], [6.917, 4.296, 23.361], [5.166, 5.591, 22.992], [-0.082, 2.924, 21.89], [3.418, 4.296, 23.364], [0.483, 5.916, 19.07], [9.046, 8.661, 15.954], [8.635, 3.482, 19.378], [9.149, 3.854, 17.543], [7.381, 5.528, 15.81], [8.588, 1.468, 18.868], [3.692, 10.391, 11.761], [-0.083, 4.294, 23.361], [8.667, 7.06, 21.595], [1.377, 9.499, 18.411], [6.92, 6.739, 23.414], [6.254, 0.134, 18.993], [6.917, 2.929, 21.887], [1.667, 7.057, 21.601], [0.16, 1.746, 16.86], [3.415, 8.177, 21.891], [9.041, 6.71, 18.667], [6.917, 9.547, 23.362], [-0.085, 9.544, 23.358], [3.488, 2.89, 19.65], [1.667, 1.808, 21.6], [0.256, 4.253, 14.555], [5.485, 6.831, 18.319], [3.414, 6.737, 23.42], [5.268, 5.117, 19.351], [8.668, 1.81, 21.6], [3.011, 4.011, 14.122], [3.771, 0.869, 17.611], [1.686, 0.727, 17.715], [3.416, 2.928, 21.889], [1.836, 4.273, 19.2], [7.378, 8.317, 14.938], [1.776, 7.598, 18.85], [1.666, 5.588, 22.993], [5.166, 4.343, 21.406], [3.416, 1.488, 23.416], [3.418, 9.546, 23.365], [6.302, 3.793, 15.942], [6.916, 1.489, 23.413], [8.664, 9.588, 21.404], [3.304, 5.632, 19.454], [5.257, 1.936, 18.598], [8.668, 4.337, 21.403], [-0.084, 1.486, 23.419], [7.049, 8.362, 19.821], [8.284, 9.968, 19.313], [3.428, 1.507, 14.523], [8.666, 5.59, 22.987], [9.766, 6.646, 16.684], [-0.082, 8.174, 21.887], [1.669, 4.336, 21.408], [7.219, 10.405, 13.639], [5.456, 10.259, 14.32], [0.102, 3.14, 19.792], [1.361, 4.776, 12.888], [5.054, 8.957, 16.892], [7.787, 7.841, 17.467], [1.781, 6.433, 14.327], [3.9, 10.304, 15.634], [2.829, 5.451, 15.924], [3.048, 8.697, 14.559], [8.672, 0.223, 15.058], [0.245, 8.584, 14.879], [2.096, 4.119, 17.212], [9.329, 4.8, 15.807], [4.418, 8.421, 12.532], [1.917, 0.031, 15.976], [8.199, 3.08, 15.359], [2.366, 7.017, 17.1], [6.178, 7.225, 16.318], [5.196, 3.94, 17.751], [0.908, 1.688, 14.524], [9.02, 10.023, 17.443]]}, "run_times": ["melt and quench of 2 cells with the learned potential PET-MAD, 64 runs (166 atoms): 2,000 to 5,212 s each on 4 vCPUs (AMD EPYC, Intel Xeon).", "r²SCAN relaxation, 128 runs (166 atoms): 101 to 847 s each on 16 vCPUs (AMD EPYC, Intel Xeon).", "HSE06 single point, 4 runs (166 atoms): 490 to 643 s each on 16 vCPUs (AMD EPYC)."]}